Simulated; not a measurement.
{"formula": "Y5Co2In4", "space_group": "Pbam", "property": "altermagnetism and spin splitting", "method": {"name": "r²SCAN", "program": "dft", "known_error": "Its classing of a given order agreed with a second analysis for all 137 antiferromagnets in our tests, so it is as sure as the calculated order and structure."}, "notes": ["The remaining notes are on the crystal's structure and ground state.", "r²SCAN puts the magnetic metals Cr, Fe and Co too low in energy beside many of their compounds, so one that has been made can seem unstable, most of all where that element is among its competing phases.", "r²SCAN can give a metal moments that are too large, or that the real one lacks, and can choose the wrong order."], "caution": "The crystal's structure or ground state is in some doubt; see the notes after the results.", "values": {"is_altermagnet": false, "largest_spin_moment_within_a_sphere_μB": 1.5, "best_other_order_less_best_altermagnet_meV_per_magnetic_atom": -16}, "structure": {"cell": {"a": 7.973, "b": 18.033, "c": 3.603}, "sites": [["Y", "2a", 0, 0, 0], ["Y", "4g", 0.1165, 0.4128, 0], ["Y", "4g", 0.2431, 0.2198, 0], ["Co", "4h", 0.0216, 0.3028, 0.5], ["In", "4h", 0.076, 0.8473, 0.5], ["In", "4h", 0.2057, 0.5697, 0.5]], "relaxed_in": "r²SCAN", "starting_structure": "a guess, made by putting other elements into another crystal's structure, and relaxing or resizing it with learned potentials"}, "ground_state": {"method": "r²SCAN", "program": "dft", "energy_above_hull_meV_per_atom": 24, "magnetic_order": "antiferromagnetic"}, "notes_on_the_results": {"notes": ["In the calculated order, spins are parallel out to 3.60 Å, and opposed in half of the Co–Co pairs at 4.42 Å and in half at 5.70 Å. The real crystal's pattern can be another.", "It isn't an altermagnet, since a translation takes one spin's atoms to the other's, which makes the two spins' bands the same at every k-point. Of the orders that were searched, the best altermagnet lies 16 meV per Co higher. That compares the best order of each sort on the structure and k-points of the search's rougher runs, and so leaves out what each gains by relaxing.", "The remaining notes are on the crystal's structure and ground state.", "In its magnetic order, a distortion shifts atoms by up to 0.03 Å, which is averaged out in the structure that is given."]}}